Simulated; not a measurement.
{"formula": "Ti2Ag", "space_group": "I4/mmm", "property": "relaxed structure and ground state", "method": {"name": "AM05", "program": "VASP 6.6.1", "in_general": "The crystal is relaxed with density functional theory in VASP, a plane-wave PAW code, using AM05, a GGA functional, with spin. DFT starts from a learned potential's guess (PET-MAD or PET-OMat) where that lies near the starting structure, and from the starting structure too where the guess goes far. A few collinear magnetic orders are tried wherever a moment survives, and the relaxation keeps the starting symmetry unless such an order lowers it. All this is at 0 K, for perfectly ordered crystals, without zero-point energy, spin–orbit coupling, a Hubbard U or long-range dispersion forces. VASP gives the energies, forces and stresses, and our own optimiser moves the atoms and the cell, with the stress corrected for the finite cutoff."}, "values": {"volume_Å3_per_atom": 16.6, "density_g_per_cm3": 6.79, "formation_energy_eV_per_atom": -0.068, "band_gap_eV": 0.0, "magnetic_order": "none"}, "structure": {"cell": {"a": 2.895, "c": 11.885}, "sites": [["Ti", "4e", 0, 0, 0.3285], ["Ag", "2a", 0, 0, 0]], "relaxed_in": "AM05", "starting_structure": "a calculated one from the Materials Project", "before_relaxation": {"space_group": "I4/mmm", "cell": {"a": 2.945, "c": 11.824}, "sites": [["Ti", "4e", 0, 0, 0.3285], ["Ag", "2a", 0, 0, 0]]}}, "notes_on_the_results": {"notes": ["Relaxed Ti₂Ag: space group I4/mmm, 3 atoms in the primitive cell, 16.60 Å³ per atom, 6.79 g/cm³", "Neighbours: Ti has 8 Ti (4 at 2.77 and 4 at 2.89 Å) and 4 Ag at 2.89 Å [cuboctahedron]. Ag has 8 Ti at 2.89 Å and 4 Ag at 2.89 Å [cuboctahedron].", "Formation energy: −0.068 eV per atom, from ω-Ti (space group P6/mmm; AM05 puts this form 16 meV per atom lower than hcp Ti) and fcc Ag (space group Fm-3m).", "Magnetism: no moments. No lower state came from starting with parallel spins.", "Band gap (AM05): none, so it is a metal. The density of states at the Fermi level, averaged over about 0.1 eV, is 0.70 per eV per atom."]}, "run_times": {"this_calculation": ["VASP, AM05 single point, 3 runs (3 atoms, light settings): from 14 s (512 k-points) to 26 s (512 k-points, spin-polarised) on 16 vCPUs, summing to 57 s.", "The learned potential PET-OMat, finite-difference Hessian to precondition DFT's relaxation, 2 runs (3 atoms): 13 s each on 4 vCPUs (Intel Xeon).", "VASP, AM05 relaxation, 2 runs (3 atoms): 46 s (400 k-points, 3 steps) and 1.8 min (2,352 k-points, 4 steps) on 16 vCPUs.", "VASP, AM05 single point with band energies (3 atoms, 1,125 k-points, bands at 184 k-points): 35 s on 16 vCPUs (Intel Xeon).", "Together these used 67 vCPU-minutes."]}}